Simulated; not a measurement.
{"formula": "YAlF6", "space_group": "Fm-3m", "property": "elastic stiffness", "method": {"name": "r²SCAN, from the stresses under strains of about 1% with the atoms relaxed, at 0 K", "program": "dft", "known_error": "In our tests of r²SCAN on semiconductors and insulators without moments, the bulk modulus was typically 6% from the measured one (167 crystals), and the shear modulus 4%, mostly too high (57)."}, "notes": ["The constants are the independent ones, in Voigt's notation.", "The first three moduli are a polycrystal's, as Hill's means of Reuss's and Voigt's bounds, and they give the sound speeds and the Debye temperature. The hydrostatic bulk modulus is a single crystal's, in the limit of zero pressure. The minimum conductivity is Cahill's estimate of what vibrations alone would carry in the same solid fully disordered, at high temperature, and isn't the crystal's.", "An elastically stable crystal can still have unstable vibrations.", "The remaining notes are on the crystal's structure and ground state.", "The gap of a halide in r²SCAN is typically 25 to 35% too narrow, by our tests."], "caution": "Some of these results are doubtful; see the notes after them.", "structure": {"cell": {"a": 7.949}, "sites": [["Y", "4a", 0, 0, 0], ["Al", "4b", 0.5, 0.5, 0.5], ["F", "24e", 0.273, 0, 0]], "relaxed_in": "r²SCAN", "starting_structure": "a calculated one from the Alexandria database"}, "values": {"bulk_modulus_GPa": 100, "shear_modulus_GPa": 43.9, "young_modulus_GPa": 115, "poisson_ratio": 0.31, "elastically_stable": true, "elastic_constants_GPa": {"C11": 254, "C12": 23.6, "C44": 19.9}, "density_g_per_cm3": 3.04, "hydrostatic_bulk_modulus_GPa": 100, "bulk_modulus_bounds_GPa": [100, 100], "shear_modulus_bounds_GPa": [29.7, 58.0], "universal_anisotropy_index": 4.8, "bulk_over_shear_modulus": 2.29, "young_moduli_along_x_y_z_GPa": [250, 250, 250], "linear_compressibilities_along_x_y_z_per_TPa": [3.32, 3.32, 3.32], "longitudinal_sound_speed_km_per_s": 7.23, "transverse_sound_speed_km_per_s": 3.8, "mean_sound_speed_km_per_s": 4.25, "debye_temperature_K": 505, "minimum_lattice_thermal_conductivity_W_per_m_K": 1.3}, "ground_state": {"method": "r²SCAN", "program": "dft", "energy_above_hull_meV_per_atom": 43, "magnetic_order": "none"}, "notes_on_the_results": {"notes": ["The crystal is so anisotropic that its polycrystal's shear modulus, and what follows from that, is only a rough guide."]}, "run_times": {"this_property": ["r²SCAN relaxation in a fixed cell for the elastic constants, 2 runs (8 atoms, 5×5×5 k-mesh, 3 steps): 12 to 13 s each on 4 vCPUs (AMD EPYC)."]}}